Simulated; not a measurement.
{"material": "Ga on 3C-SiC(001)", "family": "contacts to silicon carbide", "design": {"semiconductor": "3C-SiC", "face": "(001)", "contact": "Ga"}, "name": "Ga on 3C-SiC(001)", "semiconductor": "3C-SiC", "semiconductor_face": "(001)", "contact": "Ga", "contact_structure": "α-gallium", "contact_space_group": "Cmce", "spin": "none, so any magnetic order is left out", "terminating_element": null, "segregated_element": null, "method": "Periodic cells of alternating semiconductor and contact, each with two interfaces and its own orientation of the contact, which takes the strain. The learned potential PET-MAD chose each cell's endings and arrangement. Our DFT code then relaxed all but the semiconductor's middle in r²SCAN (PAW, 480 eV). A barrier joins r²SCAN's Fermi level to the bulk's HSE06 band edges through the electrostatic potential in that middle, with spin–orbit coupling in the valence edge. It and the interface energy are means of the cell's two interfaces. The interface energy is against the bulk semiconductor and the strained contact, whose strain energy is the learned potential's, at the chemical potentials given, which are in the middle of any range that is left free, and against the pure element for any added atoms. That with no reservoir has each cell at the potentials that favour it least, of those that the two crystals allow. A relaxation has settled once its forces are under 0.12 eV/Å and the next step promises under 0.03 eV, or once they are under 0.35 eV/Å and two steps have gained under 0.03 eV.", "check_against_measurements": {"summary": "This method failed its comparison with measurements on such contacts. Against 8 published barriers of cleanly laid or reacted contacts on bare 6H-SiC, it was 0.39 eV off (root mean square), and 0.18 eV too high on average. Seven more, on oxygen-covered 3C-SiC, were 0.71 eV too low. Over all 15, the difference between two contacts was 0.51 eV off, which is worse than the 0.41 eV of predicting none, and had the right sign in only 12 of 23 pairs that differ by 0.2 eV or more. Most compounds, and interface energies, are unchecked. The calculated gaps are 0.11 to 0.14 eV under the measured ones in Hara's thesis (Kyoto University). So these values are this method's, and aren't known to be a real contact's.", "properties": {}}, "notes": ["every interface is clean and at 0 K; the search lets the outer 3 to 4 Å of each crystal mix, which for a reactive metal can take up most or all of the contact, as that may be only 11 Å thick", "the search is short and can miss the lowest arrangement, and the barriers have no image lowering or band bending", "the k-mesh is shifted to leave out the zone's centre, so states at a band's very edge aren't sampled; a negative barrier means that the Fermi level lies in the band, and its size is rough", "VASP supplied the band edges' small steps from the k-mesh to the true extrema, and the spin–orbit shift"], "caution": "Some of these results are doubtful; see the notes after them.", "electron_barrier_eV": 0.17, "hole_barrier_eV": 2.05, "hse06_band_gap_eV": 2.22, "interface_energy_J_per_m2": 1.48, "interface_energy_with_no_reservoir_J_per_m2": 1.78, "values_are": "means over the cells", "cells_without_a_result": 0, "barrier_standard_error_eV": 0.19, "barrier_standard_error_is": "from these cells' scatter", "chemical_potentials_against_the_elements_eV": {"Si": -0.36, "C": -0.36, "Ga": 0.0}, "cells": [{"contact_face": "(010)", "contact_strains_percent": [-2.5, -3.8], "area_angstrom2": 37.9, "formula": "C36Ga32Si40", "electron_barrier_eV": 0.37, "hole_barrier_eV": 1.86, "interface_energy_J_per_m2": 1.28, "k_mesh": [4, 4, 1], "largest_force_eV_per_angstrom": 0.067, "relaxation_settled": true, "thickest_mixed_layer_angstrom": 0.0, "contact_atoms": 32, "contact_atoms_over_3.6_angstrom_from_the_semiconductors": 24, "structure_from_the_learned_potential": {"lattice_angstrom": [[6.157, 0.0, 0.0], [0.0, 6.157, 0.0], [-1.533, 1.533, 37.157]], "species": ["Ga", "Ga", "Ga", "Ga", "Ga", "Ga", "Ga", "Ga", "Si", "Si", "Si", "Si", "C", "C", "C", "C", "Si", "Si", "Si", "Si", "C", "C", "C", "C", "Si", "Si", "Si", "Si", "C", "C", "C", "C", "Si", "Si", "Si", "Si", "C", "C", "C", "C", "Si", "Si", "Si", "Si", "C", "C", "C", "C", "Si", "Si", "Si", "Si", "C", "C", "C", "C", "Si", "Si", "Si", "Si", "C", "C", "C", "C", "Si", "Si", "Si", "Si", "C", "C", "C", "C", "Si", "Si", "Si", "Si", "C", "C", "C", "C", "Si", "Si", "Si", "Si", "Ga", "Ga", "Ga", "Ga", "Ga", "Ga", "Ga", "Ga", "Ga", "Ga", "Ga", "Ga", "Ga", "Ga", "Ga", "Ga", "Ga", "Ga", "Ga", "Ga", "Ga", "Ga", "Ga", "Ga"], "cartesian_positions_angstrom": [[5.926, 2.843, -14.068], [2.848, 5.922, -14.068], [3.299, 3.322, -14.066], [0.221, 0.243, -14.066], [4.868, 4.84, -12.611], [1.789, 1.761, -12.611], [4.357, 1.324, -12.611], [1.278, 4.402, -12.611], [4.971, 1.538, -10.296], [1.184, 1.548, -10.294], [4.262, 4.627, -10.294], [1.892, 4.616, -10.295], [4.618, 3.082, -9.275], [1.539, 0.004, -9.274], [1.538, 3.082, -9.257], [4.617, 6.161, -9.258], [-0.001, 3.11, -8.172], [6.157, 6.132, -8.172], [3.078, 0.031, -8.172], [3.079, 3.054, -8.172], [-0.0, 1.542, -7.1], [3.078, 4.621, -7.1], [0.0, 4.621, -7.069], [3.078, 1.542, -7.069], [1.535, 1.542, -5.989], [1.545, 4.619, -5.988], [4.613, 4.62, -5.989], [4.623, 1.54, -5.989], [1.539, 0.002, -4.902], [1.539, 3.08, -4.902], [4.618, 0.001, -4.902], [4.617, 3.08, -4.902], [3.079, 3.079, -3.81], [3.079, 0.0, -3.81], [6.157, 3.079, -3.81], [6.157, 0.0, -3.81], [3.079, 4.618, -2.721], [3.079, 1.539, -2.721], [6.157, 4.618, -2.721], [6.157, 1.539, -2.721], [4.618, 1.539, -1.633], [4.618, 4.618, -1.633], [1.539, 1.539, -1.633], [1.539, 4.618, -1.633], [4.618, 3.079, -0.544], [4.618, 0.0, -0.544], [1.539, 3.079, -0.544], [1.539, 0.0, -0.544], [0.0, 0.0, 0.544], [0.0, 3.079, 0.544], [3.079, 0.0, 0.544], [3.079, 3.079, 0.544], [0.0, 1.539, 1.633], [0.0, 4.618, 1.633], [3.079, 1.539, 1.633], [3.079, 4.618, 1.633], [1.539, 4.618, 2.721], [1.539, 1.539, 2.721], [4.618, 4.618, 2.721], [4.618, 1.539, 2.721], [1.539, 0.0, 3.81], [1.539, 3.079, 3.81], [4.618, 0.0, 3.81], [4.618, 3.079, 3.81], [3.079, 3.072, 4.897], [3.078, 0.003, 4.897], [6.157, 3.081, 4.897], [6.158, -0.007, 4.897], [6.157, 1.537, 5.976], [3.079, 4.616, 5.976], [3.078, 1.537, 6.008], [6.157, 4.615, 6.008], [4.59, 4.615, 7.081], [1.511, 1.536, 7.081], [1.568, 4.613, 7.08], [4.646, 1.535, 7.08], [1.539, -0.004, 8.167], [4.618, 3.075, 8.167], [4.618, 6.154, 8.184], [1.54, 3.075, 8.184], [0.006, 5.794, 9.2], [3.084, 2.716, 9.2], [3.074, 0.35, 9.203], [6.152, 3.429, 9.203], [0.23, 0.241, 11.517], [2.872, 5.888, 11.517], [5.951, 2.81, 11.517], [3.309, 3.32, 11.517], [1.789, 1.751, 12.974], [4.868, 4.83, 12.974], [4.389, 1.3, 12.974], [1.31, 4.379, 12.974], [1.311, 1.307, 15.36], [4.39, 4.386, 15.36], [1.772, 4.841, 15.361], [4.85, 1.763, 15.361], [5.933, 5.92, 16.838], [2.854, 2.841, 16.838], [0.233, 3.301, 16.838], [3.311, 0.222, 16.838], [5.928, 2.849, 19.226], [2.85, 5.928, 19.226], [0.231, 0.228, 19.225], [3.31, 3.306, 19.225], [4.391, 1.308, 20.702], [1.313, 4.386, 20.702], [4.847, 4.845, 20.702], [1.769, 1.767, 20.702]]}, "structure_relaxed_in_r2scan": {"lattice_angstrom": [[6.157, 0.0, 0.0], [0.0, 6.157, 0.0], [-1.535, 1.533, 37.321]], "species": ["Ga", "Ga", "Ga", "Ga", "Ga", "Ga", "Ga", "Ga", "Si", "Si", "Si", "Si", "C", "C", "C", "C", "Si", "Si", "Si", "Si", "C", "C", "C", "C", "Si", "Si", "Si", "Si", "C", "C", "C", "C", "Si", "Si", "Si", "Si", "C", "C", "C", "C", "Si", "Si", "Si", "Si", "C", "C", "C", "C", "Si", "Si", "Si", "Si", "C", "C", "C", "C", "Si", "Si", "Si", "Si", "C", "C", "C", "C", "Si", "Si", "Si", "Si", "C", "C", "C", "C", "Si", "Si", "Si", "Si", "C", "C", "C", "C", "Si", "Si", "Si", "Si", "Ga", "Ga", "Ga", "Ga", "Ga", "Ga", "Ga", "Ga", "Ga", "Ga", "Ga", "Ga", "Ga", "Ga", "Ga", "Ga", "Ga", "Ga", "Ga", "Ga", "Ga", "Ga", "Ga", "Ga"], "cartesian_positions_angstrom": [[5.971, 2.873, -14.123], [2.892, 5.952, -14.123], [3.26, 3.29, -14.123], [0.181, 0.212, -14.123], [4.852, 4.793, -12.624], [1.773, 1.715, -12.624], [4.38, 1.369, -12.624], [1.302, 4.448, -12.624], [4.962, 1.537, -10.291], [1.194, 1.546, -10.291], [4.272, 4.624, -10.29], [1.884, 4.615, -10.291], [4.617, 3.08, -9.269], [1.539, 0.002, -9.27], [1.539, 3.08, -9.257], [4.618, 6.159, -9.257], [-0.0, 3.108, -8.174], [6.157, 6.13, -8.174], [3.078, 0.03, -8.174], [3.078, 3.052, -8.174], [-0.001, 1.541, -7.099], [3.078, 4.619, -7.099], [-0.0, 4.619, -7.066], [3.078, 1.54, -7.066], [1.533, 1.54, -5.991], [1.545, 4.618, -5.991], [4.612, 4.619, -5.991], [4.623, 1.539, -5.99], [1.539, 0.0, -4.901], [1.539, 3.079, -4.9], [4.618, 0.0, -4.9], [4.618, 3.079, -4.901], [3.079, 3.079, -3.81], [3.079, 0.0, -3.81], [6.157, 3.079, -3.81], [6.157, 0.0, -3.81], [3.079, 4.618, -2.721], [3.079, 1.539, -2.721], [6.157, 4.618, -2.721], [6.157, 1.539, -2.721], [4.618, 1.539, -1.633], [4.618, 4.618, -1.633], [1.539, 1.539, -1.633], [1.539, 4.618, -1.633], [4.618, 3.079, -0.544], [4.618, 0.0, -0.544], [1.539, 3.079, -0.544], [1.539, 0.0, -0.544], [0.0, 0.0, 0.544], [0.0, 3.079, 0.544], [3.079, 0.0, 0.544], [3.079, 3.079, 0.544], [0.0, 1.539, 1.633], [0.0, 4.618, 1.633], [3.079, 1.539, 1.633], [3.079, 4.618, 1.633], [1.539, 4.618, 2.721], [1.539, 1.539, 2.721], [4.618, 4.618, 2.721], [4.618, 1.539, 2.721], [1.539, 0.0, 3.81], [1.539, 3.079, 3.81], [4.618, 0.0, 3.81], [4.618, 3.079, 3.81], [3.079, 3.072, 4.898], [3.078, 0.006, 4.898], [6.157, 3.084, 4.897], [6.158, -0.006, 4.897], [6.157, 1.539, 5.97], [3.079, 4.617, 5.97], [3.079, 1.539, 6.003], [6.157, 4.617, 6.003], [4.59, 4.617, 7.077], [1.512, 1.539, 7.077], [1.568, 4.617, 7.076], [4.646, 1.538, 7.077], [1.54, -0.001, 8.155], [4.618, 3.077, 8.155], [4.619, 6.156, 8.169], [1.541, 3.078, 8.169], [0.006, 5.81, 9.188], [3.084, 2.732, 9.188], [3.075, 0.342, 9.187], [6.154, 3.421, 9.187], [0.182, 0.234, 11.512], [2.903, 5.912, 11.511], [5.982, 2.834, 11.511], [3.261, 3.312, 11.512], [1.756, 1.722, 12.996], [4.834, 4.8, 12.996], [4.411, 1.343, 12.995], [1.332, 4.422, 12.995], [1.338, 1.331, 15.388], [4.416, 4.409, 15.388], [1.746, 4.818, 15.388], [4.825, 1.74, 15.388], [5.958, 5.95, 16.882], [2.879, 2.871, 16.882], [0.206, 3.277, 16.883], [3.285, 0.199, 16.883], [5.958, 2.874, 19.288], [2.88, 5.953, 19.288], [0.204, 0.199, 19.287], [3.282, 3.277, 19.287], [4.419, 1.336, 20.791], [1.341, 4.414, 20.791], [4.822, 4.816, 20.791], [1.744, 1.737, 20.791]]}}, {"contact_face": "(110)", "contact_strains_percent": [-1.2, -3.8], "area_angstrom2": 37.9, "formula": "C36Ga32Si40", "electron_barrier_eV": -0.02, "hole_barrier_eV": 2.24, "interface_energy_J_per_m2": 1.68, "k_mesh": [4, 4, 1], "largest_force_eV_per_angstrom": 0.092, "relaxation_settled": true, "thickest_mixed_layer_angstrom": 0.0, "contact_atoms": 32, "contact_atoms_over_3.6_angstrom_from_the_semiconductors": 24, "structure_from_the_learned_potential": {"lattice_angstrom": [[6.157, 0.0, 0.0], [0.0, 6.157, 0.0], [-1.117, -1.134, 37.287]], "species": ["Ga", "Ga", "Ga", "Ga", "Ga", "Ga", "Ga", "Ga", "Si", "Si", "Si", "Si", "C", "C", "C", "C", "Si", "Si", "Si", "Si", "C", "C", "C", "C", "Si", "Si", "Si", "Si", "C", "C", "C", "C", "Si", "Si", "Si", "Si", "C", "C", "C", "C", "Si", "Si", "Si", "Si", "C", "C", "C", "C", "Si", "Si", "Si", "Si", "C", "C", "C", "C", "Si", "Si", "Si", "Si", "C", "C", "C", "C", "Si", "Si", "Si", "Si", "C", "C", "C", "C", "Si", "Si", "Si", "Si", "C", "C", "C", "C", "Si", "Si", "Si", "Si", "Ga", "Ga", "Ga", "Ga", "Ga", "Ga", "Ga", "Ga", "Ga", "Ga", "Ga", "Ga", "Ga", "Ga", "Ga", "Ga", "Ga", "Ga", "Ga", "Ga", "Ga", "Ga", "Ga", "Ga"], "cartesian_positions_angstrom": [[2.676, 0.606, -14.554], [5.755, 3.684, -14.554], [3.328, 3.116, -13.983], [0.249, 0.038, -13.983], [3.004, 4.984, -12.426], [6.082, 1.905, -12.426], [0.008, 4.442, -12.106], [3.086, 1.364, -12.106], [4.447, 4.621, -10.339], [1.368, 1.542, -10.339], [1.718, 4.624, -10.315], [4.796, 1.546, -10.315], [1.54, 3.078, -9.267], [4.618, 6.157, -9.267], [1.534, 0.006, -9.262], [4.613, 3.084, -9.263], [-0.0, 3.096, -8.17], [3.078, 0.018, -8.17], [3.078, 3.069, -8.167], [-0.001, 6.148, -8.167], [3.079, 4.621, -7.096], [-0.0, 1.543, -7.096], [6.157, 4.621, -7.079], [3.077, 1.542, -7.079], [1.542, 4.62, -5.988], [1.537, 1.541, -5.987], [4.62, 1.542, -5.988], [4.616, 4.62, -5.987], [1.539, 0.001, -4.904], [1.539, 3.081, -4.905], [4.618, 0.002, -4.905], [4.617, 3.08, -4.905], [3.079, 3.079, -3.81], [3.079, 0.0, -3.81], [6.157, 3.079, -3.81], [6.157, 0.0, -3.81], [3.079, 4.618, -2.721], [3.079, 1.539, -2.721], [6.157, 4.618, -2.721], [6.157, 1.539, -2.721], [4.618, 1.539, -1.633], [4.618, 4.618, -1.633], [1.539, 1.539, -1.633], [1.539, 4.618, -1.633], [4.618, 3.079, -0.544], [4.618, 0.0, -0.544], [1.539, 3.079, -0.544], [1.539, 0.0, -0.544], [0.0, 0.0, 0.544], [0.0, 3.079, 0.544], [3.079, 0.0, 0.544], [3.079, 3.079, 0.544], [0.0, 1.539, 1.633], [0.0, 4.618, 1.633], [3.079, 1.539, 1.633], [3.079, 4.618, 1.633], [1.539, 4.618, 2.721], [1.539, 1.539, 2.721], [4.618, 4.618, 2.721], [4.618, 1.539, 2.721], [1.539, 0.0, 3.81], [1.539, 3.079, 3.81], [4.618, 0.0, 3.81], [4.618, 3.079, 3.81], [3.079, 3.074, 4.896], [3.079, 0.001, 4.895], [6.158, 3.08, 4.895], [6.157, -0.005, 4.896], [3.078, 4.616, 5.984], [6.156, 1.538, 5.984], [6.157, 4.615, 6.003], [3.079, 1.536, 6.003], [1.525, 1.535, 7.074], [4.604, 4.614, 7.074], [4.633, 1.534, 7.077], [1.555, 4.613, 7.077], [4.62, 6.149, 8.17], [1.542, 3.071, 8.17], [4.612, 3.076, 8.172], [1.534, -0.003, 8.172], [6.158, 3.265, 9.22], [3.08, 0.187, 9.22], [3.079, 2.889, 9.248], [0.001, 5.967, 9.248], [2.903, 4.622, 11.006], [5.981, 1.543, 11.006], [3.461, 1.439, 11.362], [0.382, 4.518, 11.362], [4.655, 4.868, 12.894], [1.576, 1.789, 12.894], [2.194, 4.182, 13.501], [5.273, 1.104, 13.501], [1.35, -0.062, 14.79], [4.428, 3.017, 14.79], [5.192, 5.357, 15.532], [2.113, 2.278, 15.532], [4.214, 1.069, 16.805], [1.135, 4.147, 16.805], [1.817, 0.393, 17.473], [4.896, 3.472, 17.473], [6.065, 1.293, 18.75], [2.986, 4.372, 18.75], [3.672, 0.592, 19.467], [0.593, 3.671, 19.467], [2.821, 2.521, 20.731], [5.899, 5.6, 20.731], [0.414, 1.831, 21.398], [3.492, 4.91, 21.398]]}, "structure_relaxed_in_r2scan": {"lattice_angstrom": [[6.157, 0.0, 0.0], [0.0, 6.157, 0.0], [-1.117, -1.216, 37.344]], "species": ["Ga", "Ga", "Ga", "Ga", "Ga", "Ga", "Ga", "Ga", "Si", "Si", "Si", "Si", "C", "C", "C", "C", "Si", "Si", "Si", "Si", "C", "C", "C", "C", "Si", "Si", "Si", "Si", "C", "C", "C", "C", "Si", "Si", "Si", "Si", "C", "C", "C", "C", "Si", "Si", "Si", "Si", "C", "C", "C", "C", "Si", "Si", "Si", "Si", "C", "C", "C", "C", "Si", "Si", "Si", "Si", "C", "C", "C", "C", "Si", "Si", "Si", "Si", "C", "C", "C", "C", "Si", "Si", "Si", "Si", "C", "C", "C", "C", "Si", "Si", "Si", "Si", "Ga", "Ga", "Ga", "Ga", "Ga", "Ga", "Ga", "Ga", "Ga", "Ga", "Ga", "Ga", "Ga", "Ga", "Ga", "Ga", "Ga", "Ga", "Ga", "Ga", "Ga", "Ga", "Ga", "Ga"], "cartesian_positions_angstrom": [[2.607, 0.632, -14.668], [5.686, 3.71, -14.668], [3.276, 3.121, -14.048], [0.198, 0.043, -14.048], [2.976, 5.016, -12.526], [6.055, 1.938, -12.526], [0.003, 4.466, -12.172], [3.082, 1.387, -12.172], [4.444, 4.612, -10.356], [1.365, 1.534, -10.356], [1.733, 4.618, -10.333], [4.811, 1.539, -10.333], [1.544, 3.072, -9.264], [4.622, 6.151, -9.263], [1.543, -0.002, -9.259], [4.621, 3.077, -9.258], [0.004, 3.093, -8.168], [3.082, 0.014, -8.168], [3.082, 3.058, -8.169], [0.004, 6.136, -8.169], [3.081, 4.615, -7.089], [0.002, 1.536, -7.089], [6.16, 4.615, -7.068], [3.082, 1.537, -7.068], [1.544, 4.616, -5.989], [1.538, 1.537, -5.99], [4.623, 1.538, -5.989], [4.616, 4.616, -5.989], [1.54, -0.001, -4.898], [1.54, 3.077, -4.898], [4.619, -0.001, -4.898], [4.619, 3.078, -4.898], [3.079, 3.079, -3.81], [3.079, 0.0, -3.81], [6.157, 3.079, -3.81], [6.157, 0.0, -3.81], [3.079, 4.618, -2.721], [3.079, 1.539, -2.721], [6.157, 4.618, -2.721], [6.157, 1.539, -2.721], [4.618, 1.539, -1.633], [4.618, 4.618, -1.633], [1.539, 1.539, -1.633], [1.539, 4.618, -1.633], [4.618, 3.079, -0.544], [4.618, 0.0, -0.544], [1.539, 3.079, -0.544], [1.539, 0.0, -0.544], [0.0, 0.0, 0.544], [0.0, 3.079, 0.544], [3.079, 0.0, 0.544], [3.079, 3.079, 0.544], [0.0, 1.539, 1.633], [0.0, 4.618, 1.633], [3.079, 1.539, 1.633], [3.079, 4.618, 1.633], [1.539, 4.618, 2.721], [1.539, 1.539, 2.721], [4.618, 4.618, 2.721], [4.618, 1.539, 2.721], [1.539, 0.0, 3.81], [1.539, 3.079, 3.81], [4.618, 0.0, 3.81], [4.618, 3.079, 3.81], [3.079, 3.078, 4.9], [3.079, 0.006, 4.9], [6.157, 3.085, 4.9], [6.157, -0.0, 4.9], [3.08, 4.623, 5.977], [6.159, 1.544, 5.977], [6.159, 4.622, 5.999], [3.08, 1.543, 5.999], [1.523, 1.546, 7.078], [4.602, 4.624, 7.078], [4.637, 1.546, 7.078], [1.559, 4.624, 7.078], [4.623, 6.165, 8.167], [1.544, 3.086, 8.168], [4.616, 3.085, 8.171], [1.538, 0.007, 8.171], [6.162, 3.265, 9.242], [3.084, 0.186, 9.242], [3.08, 2.916, 9.27], [0.002, 5.994, 9.27], [2.927, 4.631, 11.071], [6.006, 1.552, 11.072], [3.486, 1.422, 11.435], [0.408, 4.5, 11.435], [4.645, 4.793, 12.95], [1.566, 1.714, 12.95], [2.153, 4.106, 13.567], [5.232, 1.027, 13.568], [1.359, -0.098, 14.808], [4.437, 2.981, 14.808], [5.211, 5.328, 15.588], [2.132, 2.249, 15.588], [4.249, 1.078, 16.826], [1.171, 4.156, 16.826], [1.82, 0.405, 17.494], [4.899, 3.484, 17.494], [6.035, 1.241, 18.737], [2.956, 4.32, 18.737], [3.638, 0.572, 19.476], [0.559, 3.651, 19.476], [2.8, 2.528, 20.71], [5.878, 5.607, 20.71], [0.389, 1.853, 21.4], [3.467, 4.932, 21.399]]}}], "notes_on_the_results": {"notes": ["at electron barriers under 0.02 eV the Fermi level is inside r²SCAN's own conduction band, whose electrons may hold the barrier up", "the search could add or remove atoms at the chemical potentials given, as if from a reservoir, and the interface energy includes what that gained; had the two crystals been their only source, with pure elements left over, the same cells would give 1.78 J/m², or less if those elements reacted in turn"]}, "run_times": ["structure search with the learned potential PET-MAD, 2 runs (108 atoms): 517 to 522 s each on 16 vCPUs (AMD EPYC).", "r²SCAN relaxation in our DFT code, 2 runs (108 atoms): 45 to 71 s each on 16 vCPUs (AMD EPYC).", "r²SCAN single point in our DFT code (108 atoms): 303 s on 16 vCPUs (Intel Xeon).", "r²SCAN single point in our DFT code (108 atoms): 51 s on 16 vCPUs (AMD EPYC)."]}